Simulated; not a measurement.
{"formula": "BaSr3S4", "space_group": "Cmmm", "property": "band gap", "method": {"name": "HSE06, without phonons or spin–orbit coupling, but for the values that name the coupling", "program": "dft", "known_error": "In our tests on 150 semiconductors to which it gave 1 to 4 eV, HSE06 missed the measured gap by 0.3 eV on average, and was up to about 1 eV too narrow in ionic ones."}, "notes": ["Coordinates of k are in the reciprocal axes of the conventional cell."], "values": {"band_gap_eV": 3.3, "gap_type": "direct", "valence_top_at": "Γ", "conduction_bottom_at": "Γ", "least_direct_gap_eV": 3.3, "band_gap_with_spin_orbit_eV": 3.27}, "structure": {"cell": {"a": 8.655, "b": 12.23, "c": 4.321}, "sites": [["Ba", "2a", 0, 0, 0], ["Sr", "2b", 0.5, 0, 0], ["Sr", "4f", 0.25, 0.25, 0.5], ["S", "4h", 0.2598, 0, 0.5], ["S", "4i", 0, 0.2547, 0]], "relaxed_in": "r²SCAN+rVV10", "starting_structure": "a calculated one from the Alexandria database"}, "ground_state": {"method": "r²SCAN+rVV10", "program": "dft", "energy_above_hull_meV_per_atom": 16, "band_gap_eV": 2.69, "magnetic_order": "none"}, "notes_on_the_results": {"notes": ["The conduction bands are as low at the zone-boundary point k = (0, 1, 0.5), to within 0.01 eV.", "The gap with spin–orbit coupling is HSE06's, less the 0.03 eV that the coupling takes from the gap in r²SCAN on this structure."]}, "run_times": {"this_property": ["HSE06 single point with band energies (8 atoms, 54 k-points, bands at 3 k-points): 18 s on 16 vCPUs (AMD EPYC).", "r²SCAN single point, 2 runs (8 atoms): 7 s (54 k-points) and 9 s (180 k-points) on 4 vCPUs (AMD EPYC).", "r²SCAN single point with band energies, 2 runs (8 atoms, 54 k-points): 8 s (bands at 21 k-points) and 13 s (bands at 72 k-points) on 4 vCPUs (AMD EPYC).", "r²SCAN+SOC single point with band energies (8 atoms, 54 k-points, with a search for the band edges over many further k-points): 9 s on 16 vCPUs (AMD EPYC).", "Together these used 9.7 vCPU-minutes.", "Of these, the runs added for a study of the band edges with spin–orbit coupling (methods run: r²SCAN, r²SCAN+SOC) used 4.9 vCPU-minutes.", "A calculation may also rest on runs that weren't added for it."]}}